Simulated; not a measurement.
{"formula": "Ba3Sn2O7", "space_group": "I4/mmm", "property": "vacancy", "of": {"defect": "Sn vacancy", "charge": 0}, "method": {"name": "r²SCAN supercell, relaxed in a fixed cell", "program": "dft", "known_error": "In 25 pure metals the vacancy's energy was 0.3 eV from the measured one on average and up to 1.1 eV off, and five vacancies other than O's in compounds with a gap were 0.2 to 1.1 eV too low; no alloy or metallic compound was checked, and of magnetic compounds only two oxides, whose O vacancies were 0.3 and 0.9 eV too high."}, "notes": ["It is in a supercell of 108 atoms that repeats every 12.4 Å.", "In the compound the chemical potential of Sn is at most its element's, and wherever it is lower, the vacancy costs less by as much.", "Only the neutral defect was calculated, though in a crystal with a gap a charged one may cost less.", "The values leave out spin–orbit coupling.", "The remaining notes are on the crystal's structure and ground state.", "The gap in r²SCAN is typically 20 to 30% too narrow, by our tests."], "caution": "Some of these results are doubtful; see the notes after them.", "structure": {"cell": {"a": 4.148, "c": 21.564}, "sites": [["Ba", "2a", 0, 0, 0], ["Ba", "4e", 0, 0, 0.1853], ["Sn", "4e", 0, 0, 0.4038], ["O", "2b", 0, 0, 0.5], ["O", "4e", 0, 0, 0.3084], ["O", "8g", 0, 0.5, 0.0952]], "relaxed_in": "r²SCAN", "starting_structure": "a calculated one from the Open Quantum Materials Database"}, "values": {"formation_energy_with_its_atom_put_in_its_element_eV": 9.98, "element_as": "grey Sn (space group Fd-3m)", "change_of_net_moment_muB": 0.0}, "ground_state": {"method": "r²SCAN", "program": "dft", "energy_above_hull_meV_per_atom": 0, "magnetic_order": "none"}, "notes_on_the_results": {"notes": ["Those differ slightly, which adds to the error of any difference between the runs, and can by itself fail a check.", "With no atom moved, it would take 13.54 eV in a run without spin, and perhaps far less with spin.", "Relaxing moves the nearest atoms: 6 O by between 1.00 Å inwards and 0.19 Å outwards. That counts only the distance from the site, and the whole move is up to 1.79 Å. The distances that shorten by 0.4 Å or more, to under 3.6 Å, are 2 O–O from 2.94 to 1.46 Å, 1 Ba–O from 5.03 to 3.26 Å, 1 O–O from 2.94 to 2.42 Å and 1 O–O from 4.15 to 2.89 Å.", "The crystal's gap in r²SCAN is 2.62 eV, and the vacancy leaves 2.0 electrons in it, about 0.4 eV above the valence band. Further filled levels lie up to about 0.2 eV above the valence band.", "A learned potential (PET-OMat) gave DFT its first guess. It also pushed the atoms around this vacancy to look for other minima, and the lowest that it reached in that way led DFT to a higher form. Eight further starting structures for DFT had a new bond or two between the vacancy's anions, or one anion moved into the empty site. One of the second kind gave the lowest form. Also relaxed: the same site from a pushed guess, 0.07 eV higher (its largest move is O's 2.10 Å and its shortest new contact is O–O at 1.28 Å); the same site from a starting structure with bonded anions, 0.35 eV higher (its largest move is O's 1.49 Å, its shortest new contact is O–O at 1.30 Å and its highest filled level lies about 0.5 eV above the valence band); the same site from a starting structure with an anion in the empty site, 0.53 eV higher (its largest move is O's 1.69 Å, its shortest new contact is O–O at 1.46 Å and its highest filled level lies about 0.5 eV above the valence band); the same site from a starting structure with an anion in the empty site, 0.55 eV higher; the same site from a starting structure with bonded anions, 0.60 eV higher; the same site from its first guess, 1.15 eV higher; the same site from a starting structure with bonded anions, 1.46 eV higher; the same site from a starting structure with bonded anions, 2.16 eV higher."]}, "run_times": {"this_property": ["The learned potential PET-OMat, relaxations of a supercell with a vacancy (107 atoms, 1 defect position): 2.4 min on 16 vCPUs (AMD EPYC).", "r²SCAN relaxation in a fixed cell, 18 runs (9 k-points): from 67 s (108 atoms, 6 steps) to 10 min (107 atoms, spin-polarised, 21 steps) on 16 vCPUs (Intel Xeon), summing to 68 min.", "r²SCAN single point, 27 runs (107 atoms): from 41 s (9 k-points) to 4.3 min (9 k-points, spin-polarised) on 16 vCPUs, summing to 58 min.", "r²SCAN single point, 2 runs (12 atoms): 7 s (81 k-points) and 11 s (144 k-points) on 4 vCPUs (Intel Xeon 6975P-C).", "r²SCAN single point, 2 runs (107 atoms, 9 k-points, spin-polarised): 6.5 to 8.1 min each on 16 vCPUs.", "Together these used 38 vCPU-hours.", "Its runs, timed or not, include those on the perfect crystal, but not any shared ones behind its element's energy."]}}